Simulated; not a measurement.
{"formula": "Ge2VF8", "space_group": "P-1", "property": "Bader charges", "method": {"name": "r²SCAN+U+rVV10 (U = 1 eV on V), with Bader's analysis of the density", "program": "our DFT code", "known_error": "In our tests on over 100 crystals, our DFT code's and VASP's mean charges of an element differed by 0.01 e in the median, and by about 0.3 e at most, in perchlorates, where our DFT code's match a calculation with all the electrons."}, "notes": ["Sites are numbered by element in the order of the structure's list, and are given only where an element's atoms differ by 0.05 e or more.", "A Bader charge is not an oxidation state: in a salt it's usually smaller, and in an alloy it also counts how the atoms share the space.", "Our own script averages the atoms' charges, and gives any maximum of the density on a bond between two like atoms of a non-metal or metalloid to those atoms.", "The remaining notes are on the crystal's structure and ground state.", "In our tests on five chlorides and bromides, the gap in r²SCAN with a U was up to 1.5 eV too narrow. We have tested no fluoride, whose gap may be several eV too narrow.", "r²SCAN+U+rVV10 can choose the wrong magnetic order, or give one to a crystal that really has none.", "A U can give moments to a compound with one d electron that really has none, as it does the metal SrVO₃, and VO₂, whose ions really pair."], "caution": "The crystal's structure or ground state is in some doubt; see the notes after the results.", "values": {"mean_charges_e": {"Ge": 1.56, "V": 2.43, "F": -0.69}, "charges_of_unlike_sites_e": {"F1": -0.6, "F2": -0.71, "F3": -0.71, "F4": -0.75}, "mean_basin_volumes_Å3": {"Ge": 18.6, "V": 6.6, "F": 14.4}}, "structure": {"cell": {"a": 4.808, "b": 5.284, "c": 7.198, "alpha": 109.69, "beta": 104.24, "gamma": 97.15}, "sites": [["Ge", "2i", 0.228, 0.6832, 0.3668], ["V", "1a", 0, 0, 0], ["F", "2i", 0.1865, 0.9331, 0.8144], ["F", "2i", 0.2243, 0.7986, 0.1329], ["F", "2i", 0.2871, 0.335, 0.1695], ["F", "2i", 0.3755, 0.2146, 0.5376]], "relaxed_in": "r²SCAN+U+rVV10 (U = 1 eV on V)", "starting_structure": "a calculated one from the Alexandria database"}, "ground_state": {"method": "r²SCAN+U+rVV10", "program": "our DFT code", "energy_above_hull_meV_per_atom": 121, "magnetic_order": "antiferromagnetic", "kind_of_order_is_decided_in_this_method": false}, "notes_on_the_results": {"notes": ["The basins leave out 2% of the cell, where the density is under 0.001 electrons per bohr³.", "The remaining notes are on the crystal's structure and ground state.", "The crystal's relaxation began in space group C2/m with 11 atoms in the primitive cell, and didn't keep that symmetry.", "The magnetic order is undecided, since the lowest states are too close to rank with confidence."]}, "run_times": {"this_property": ["Our DFT code, r²SCAN+U+rVV10 single point with Bader charges (22 atoms, 140 k-points, spin-polarised): 45 s on 16 vCPUs (AMD EPYC)."]}}